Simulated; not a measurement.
{"formula": "C4H16Ga2MnN4S4", "space_group": "C2/c", "property": "altermagnetism and spin splitting", "method": {"name": "r²SCAN+rVV10", "program": "dft", "known_error": "Its classing of a given order agreed with a second analysis for all 137 antiferromagnets in our tests, so it is as sure as the calculated order and structure."}, "notes": ["These values belong to the calculated collinear order, which may well not be the real one, and another order would have others.", "The remaining notes are on the crystal's structure and ground state.", "Without a U, the gap in r²SCAN+rVV10 of a compound with moments on an open d shell can be several times too narrow.", "r²SCAN+rVV10 can choose the wrong magnetic order, or give one to a crystal that really has none."], "structure": {"cell": {"a": 14.057, "b": 7.795, "c": 12.067, "beta": 100.11}, "sites": [["N", "8f", 0.1406, 0.0401, 0.9545], ["N", "8f", 0.2408, 0.1438, 0.1708], ["H", "8f", 0.0595, 0.0741, 0.0823], ["H", "8f", 0.0755, 0.145, 0.5491], ["H", "8f", 0.0825, 0.079, 0.8972], ["H", "8f", 0.1702, 0.06, 0.4184], ["H", "8f", 0.1728, 0.0762, 0.7292], ["H", "8f", 0.1937, 0.3607, 0.7772], ["H", "8f", 0.1965, 0.2194, 0.2084], ["H", "8f", 0.2512, 0.1159, 0.6313], ["Mn", "4c", 0.25, 0.25, 0], ["Ga", "8f", 0.0007, 0.4873, 0.3738], ["C", "8f", 0.1105, 0.0193, 0.5592], ["C", "8f", 0.1969, 0.0279, 0.6537], ["S", "4e", 0, 0.266, 0.25], ["S", "4e", 0, 0.7083, 0.25], ["S", "8f", 0.1241, 0.4972, 0.0259]], "relaxed_in": "r²SCAN+rVV10", "starting_structure": "a measured one from the Crystallography Open Database"}, "values": {"is_altermagnet": false, "largest_spin_moment_within_a_sphere_μB": 4.23, "best_other_order_less_best_altermagnet_meV_per_magnetic_atom": -0.8}, "ground_state": {"method": "r²SCAN+rVV10", "program": "dft", "energy_above_hull_meV_per_atom": 69, "magnetic_order": "antiferromagnetic"}, "notes_on_the_results": {"notes": ["In the calculated order, spins are parallel out to 7.80 Å, and opposed in all of the Mn–Mn pairs at 8.04 Å and in all at 8.42 Å. The real crystal's pattern can be another.", "It isn't an altermagnet, since a translation takes one spin's atoms to the other's, which makes the two spins' bands the same at every k-point. Of the orders that were searched, the best altermagnet lies 0.8 meV per Mn higher. That compares the best order of each sort on the structure and k-points of the search's rougher runs, and so leaves out what each gains by relaxing.", "The remaining notes are on the crystal's structure and ground state.", "The spins lie 7.2 Å or more apart and hardly couple, so they would be paramagnetic at all but the lowest temperatures."]}}